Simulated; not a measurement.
{"subject": "Diffusion of Ni in place of Al, with one Al vacancy, along the Σ5 (310)[001] symmetric tilt boundary of Al3Sc (L12)", "series": ["Vacancies, alone or with a guest, diffusing along the Σ5 (310)[001] symmetric tilt boundary of Al3Sc (L12), in which the moving element changes", "Diffusion of Ni in place of Al, with one Al vacancy, along grain boundaries of Al3Sc (L12), in which the boundary changes"], "method": "Plane-wave PAW r²SCAN, at a cutoff of 480 eV, with no spin–orbit coupling, zero-point energy, tunnelling or entropy. The periodic cell has 176 sites and one defect, 8.2 Å from its images. Its size is fixed, as are the atoms at its second boundary, 14.6 Å away. The perfect crystal's cell has 108 sites, and meshes that are about as dense. A learned potential proposed the defect's forms and the hops between them, some of several atoms at once, within about 4.5 Å of the boundary. An optimiser of ours then relaxed on r²SCAN's forces the forms that might be lowest, and the forms and saddles of the lowest routes, aiming at 0.03 eV/Å, on 4 k-points and with a Gaussian smearing of 0.25 eV. It passed by those of the host's hops that the potential, corrected by the case's DFT results, put about 0.3 eV or more under their route's top. Hops in which atoms pass from site to site in a ring round the cell, or that take an antisite about half its width from the rest of the defect, were left out. Each relaxed hop was traced from end to end, in steps that move no atom by more than about 1 Å, so a short one may have no points but its ends and its top. No frequencies were calculated. Each energy is a single point on 19 k-points, with a search for lower electronic states, extrapolated from a smearing of 0.15 eV. There the program solves a few k-points and interpolates to the rest, and the search's trials take a coarser mesh. The other methods are such single points on r²SCAN's deciding structures, on 19 k-points, scaled to their own volume of Al3Sc: PBEsol (360 eV, lengths × 0.9961) and RPBE (360 eV, lengths × 1.0128). Lengths, charges and moments are r²SCAN's. A route is a chain of hops that carries Ni on without end, at least partly along the named direction, and its migration barrier is its highest point over that defect's lowest form. A guest and its vacancy or extra atom travel together, within about half the cell's width, so routes on which they part are left out. Of the host's atoms only Al was sent from site to site, so forms and routes with antisites weren't sought, though any that turned up count. They could raise or lower the barrier. Each migration barrier counts from the lowest state in its own cell, so where the boundary binds the mover it can have a higher one than the crystal and still carry more.", "known_errors": "In random cases without a gap, a second search, twice as hard and on another potential, changed the easiest direction's value by 0.03 eV on average (2% of the mean value), and by over 0.1 eV in 4 of 32, and the other direction's by 0.02 eV on average (1% of the mean value), and by over 0.1 eV in 3 of 32. In tests, mostly of metals' grain boundaries, a new search in a cell of about twice the area changed the easiest direction's value by 0.15 eV on average (8% of the mean value), and by over 0.1 eV in 7 of 12, and the other direction's by 0.13 eV on average (6% of the mean value), and by over 0.1 eV in 3 of 11. One ordered boundary or interface at 0 K isn't a real one, which is more disordered and has many routes. ", "lab_check": "Too few measurements could be compared to pass or fail our migration barriers in conducting compounds. The mean error of r²SCAN was 1.56 eV for 3 loosely measured activation energies of guests in films of TiN (205% of their size, with all of ours too high). Such measurements disagree widely, and a film may have open gaps between its grains.", "clean_boundary": {"method": "r²SCAN", "crystal": "L12", "sigma": 5, "disorientation_deg": 36.87, "energy_J_m2": 0.948, "excess_volume_A": 0.36, "work_of_separation_J_m2": 2.34, "roomiest_hole_radius_A": 2.33, "roomiest_hole_radius_in_the_bulk_A": 2.04, "repeat_in_coincidence_cells": 1, "found_by": "A search of 14,203 trials on interatomic potentials, ranked by the learned PET-MAD, varied the grains' slide, the boundary's number of atoms and its repeat, at the crystal's composition. r²SCAN relaxed the lowest candidates, and this is the lowest of those that ended soundly, or the simplest that ties with it."}, "in_the_perfect_crystal": [{"defect": "Ni in place of Al, with one Al vacancy", "searched": {"PET-MAD": {"starts": 30, "forms": 10, "paths": 31}, "r²SCAN": {"forms": 10, "paths": 6, "further_tops_looked_at": 2}}, "forms": [{"form": "A", "Ni": {"neighbours_A": {"Al": [2.76, 2.76, 2.76, 2.77, 2.78, 2.78, 2.78, 2.79], "Sc": [2.91, 2.91, 2.93, 2.93]}, "next_atom_beyond_those_A": 4.07, "Voronoi_volume_A3": 15.8, "from_the_nearest_Al_site_A": 0.02, "Bader_charge_e": -1.17, "moment_muB": 0.0}, "emptiest_Al_site_before_it_was_emptied": {"neighbours_A": {"Sc": [2.89, 2.89, 2.89, 2.89], "Al": [2.89, 2.89, 2.89, 2.89, 2.89, 2.89, 2.89, 2.89]}, "next_atom_beyond_those_A": 4.09, "Voronoi_volume_A3": 17.1}, "nearest_atom_to_that_site_now_A": 2.85, "Ni_to_that_A": 5.76, "over_the_lowest_form_eV": {"r²SCAN": 0.0}}, {"form": "B", "Ni": {"neighbours_A": {"Al": [2.75, 2.76, 2.76, 2.77, 2.78, 2.79, 2.79, 2.8], "Sc": [2.91, 2.93, 2.93, 2.94]}, "next_atom_beyond_those_A": 4.06, "Voronoi_volume_A3": 15.9, "from_the_nearest_Al_site_A": 0.02, "Bader_charge_e": -1.15, "moment_muB": -0.0}, "emptiest_Al_site_before_it_was_emptied": {"neighbours_A": {"Sc": [2.89, 2.89, 2.89, 2.89], "Al": [2.89, 2.89, 2.89, 2.89, 2.89, 2.89, 2.89, 2.89]}, "next_atom_beyond_those_A": 4.09, "Voronoi_volume_A3": 17.1}, "nearest_atom_to_that_site_now_A": 2.86, "Ni_to_that_A": 5.8, "over_the_lowest_form_eV": {"r²SCAN": 0.02}}, {"form": "C", "Ni": {"neighbours_A": {"Al": [2.75, 2.76, 2.76, 2.77, 2.77, 2.78, 2.79, 2.81], "Sc": [2.92, 2.92, 2.92, 2.93]}, "next_atom_beyond_those_A": 4.07, "Voronoi_volume_A3": 15.8, "from_the_nearest_Al_site_A": 0.02, "Bader_charge_e": -1.17, "moment_muB": 0.0}, "emptiest_Al_site_before_it_was_emptied": {"neighbours_A": {"Sc": [2.89, 2.89, 2.89, 2.89], "Al": [2.89, 2.89, 2.89, 2.89, 2.89, 2.89, 2.89, 2.89]}, "next_atom_beyond_those_A": 4.09, "Voronoi_volume_A3": 17.1}, "nearest_atom_to_that_site_now_A": 2.85, "Ni_to_that_A": 5.02, "over_the_lowest_form_eV": {"r²SCAN": 0.03}}, {"form": "D", "Ni": {"neighbours_A": {"Al": [2.73, 2.73, 2.73, 2.73, 2.81, 2.81, 2.81, 2.82], "Sc": [2.92, 2.92, 2.92, 2.92]}, "next_atom_beyond_those_A": 4.02, "Voronoi_volume_A3": 15.8, "from_the_nearest_Al_site_A": 0.05, "Bader_charge_e": -1.18, "moment_muB": -0.0}, "emptiest_Al_site_before_it_was_emptied": {"neighbours_A": {"Sc": [2.89, 2.89, 2.89, 2.89], "Al": [2.89, 2.89, 2.89, 2.89, 2.89, 2.89, 2.89, 2.89]}, "next_atom_beyond_those_A": 4.09, "Voronoi_volume_A3": 17.1}, "nearest_atom_to_that_site_now_A": 2.86, "Ni_to_that_A": 4.14, "over_the_lowest_form_eV": {"r²SCAN": 0.09}}], "main_hops": [{"hop": 1, "between_forms": ["A", "one that isn't listed"], "atoms_that_move_A": [["Al", 2.85]], "Al_at_the_top": {"neighbours_A": {"Al": [2.54, 2.54, 2.95, 2.96], "Sc": [2.77, 2.77]}, "next_atom_beyond_those_A": 3.44, "Voronoi_volume_A3": 21.7, "Bader_charge_e": -0.73, "moment_muB": 0.0}, "top_over_the_lowest_form_eV": {"r²SCAN": 1.12}}, {"hop": 2, "between_forms": ["one that isn't listed", "D"], "atoms_that_move_A": [["Al", 2.83]], "Al_at_the_top": {"neighbours_A": {"Al": [2.54, 2.54, 2.94, 2.95], "Sc": [2.76, 2.77]}, "next_atom_beyond_those_A": 3.43, "Voronoi_volume_A3": 21.6, "Bader_charge_e": -0.73, "moment_muB": -0.0}, "top_over_the_lowest_form_eV": {"r²SCAN": 1.13}}, {"hop": 3, "between_forms": ["D", "D"], "atoms_that_move_A": [["Ni", 4.19]], "Ni_at_the_top": {"neighbours_A": {"Al": [2.27, 2.27, 2.27, 2.27]}, "next_atom_beyond_those_A": 3.5, "Voronoi_volume_A3": 19.1, "Bader_charge_e": -2.52, "moment_muB": -0.0}, "top_over_its_two_ends_eV": {"r²SCAN": [1.15, 1.15]}, "top_over_the_lowest_form_eV": {"r²SCAN": 1.24}}], "lowest_route_in_any_direction": {"hops_in_a_repeat": 9, "repeat_A": 4.09, "highest_hop": 3, "migration_barrier_eV": {"r²SCAN": 1.24, "RPBE": 1.19}}}], "at_the_boundary": [{"defect": "Ni in place of Al, with one Al vacancy", "searched": {"PET-MAD": {"starts": 292, "forms": 312, "paths": 695}, "r²SCAN": {"forms": 30, "paths": 19, "further_tops_looked_at": 11}}, "forms": [{"form": "A", "Ni": {"height_A": 1.09, "neighbours_A": {"Al": [2.43, 2.55, 2.55, 2.58, 2.63, 2.64, 2.64, 2.71], "Sc": [3.14, 3.15]}, "next_atom_beyond_those_A": 3.7, "Voronoi_volume_A3": 14.9, "from_the_nearest_Al_site_A": 0.25, "moment_muB": 0.0}, "emptiest_Al_site_before_it_was_emptied": {"height_A": 0.86, "neighbours_A": {"Al": [2.65, 2.7, 2.72, 2.72, 2.72, 2.76, 2.82, 2.82], "Sc": [3.01, 3.01]}, "next_atom_beyond_those_A": 3.91, "Voronoi_volume_A3": 16.8}, "nearest_atom_to_that_site_now_A": 2.52, "Ni_to_that_A": 4.09, "over_the_lowest_form_eV": {"r²SCAN": 0.0}}, {"form": "B", "Ni": {"height_A": 0.48, "neighbours_A": {"Al": [2.29, 2.37, 2.44, 2.44, 2.55, 2.55], "Sc": [2.54]}, "next_atom_beyond_those_A": 2.98, "Voronoi_volume_A3": 14.5, "from_the_nearest_Al_site_A": 2.11, "moment_muB": 0.0}, "emptiest_Al_site_before_it_was_emptied": {"height_A": 0.86, "neighbours_A": {"Al": [2.65, 2.7, 2.72, 2.72, 2.72, 2.76, 2.82, 2.82], "Sc": [3.01, 3.01]}, "next_atom_beyond_those_A": 3.91, "Voronoi_volume_A3": 16.8}, "nearest_atom_to_that_site_now_A": 2.52, "Ni_to_that_A": 2.52, "over_the_lowest_form_eV": {"r²SCAN": 0.61}}, {"form": "C", "Ni": {"height_A": 0.54, "neighbours_A": {"Al": [2.5, 2.55, 2.55, 2.58, 2.58, 2.58, 2.66], "Sc": [2.9, 2.93, 2.94]}, "next_atom_beyond_those_A": 3.87, "Voronoi_volume_A3": 14.5, "from_the_nearest_Al_site_A": 0.11, "moment_muB": 0.0}, "emptiest_Al_site_before_it_was_emptied": {"height_A": 1.88, "neighbours_A": {"Al": [2.54, 2.71, 2.71, 2.72, 2.73, 3.15], "Sc": [2.87, 2.87, 2.95, 2.95]}, "next_atom_beyond_those_A": 3.81, "Voronoi_volume_A3": 17.0}, "nearest_atom_to_that_site_now_A": 2.26, "Ni_to_that_A": 4.18, "over_the_lowest_form_eV": {"r²SCAN": 0.97}}, {"form": "D", "Ni": {"height_A": 3.08, "neighbours_A": {"Al": [2.5, 2.63, 2.7, 2.72, 2.73, 2.8, 2.8], "Sc": [2.84, 2.84, 3.23, 3.23]}, "next_atom_beyond_those_A": 3.97, "Voronoi_volume_A3": 16.7, "from_the_nearest_Al_site_A": 0.16, "moment_muB": 0.0}, "emptiest_Al_site_before_it_was_emptied": {"height_A": 0.55, "neighbours_A": {"Al": [2.72, 2.74, 2.74, 2.74, 2.75, 2.75, 2.76], "Sc": [2.89, 2.9, 2.9]}, "next_atom_beyond_those_A": 3.92, "Voronoi_volume_A3": 16.5}, "nearest_atom_to_that_site_now_A": 2.58, "Ni_to_that_A": 2.87, "over_the_lowest_form_eV": {"r²SCAN": 2.22}}], "main_hops": [{"hop": 1, "between_forms": ["A", "B"], "atoms_that_move_A": [["Ni", 2.62]], "Ni_at_the_top": {"height_A": 0.13, "neighbours_A": {"Al": [2.33, 2.34, 2.43, 2.49, 2.71], "Sc": [2.45]}, "next_atom_beyond_those_A": 3.25, "Voronoi_volume_A3": 16.1, "moment_muB": 0.0}, "top_over_its_two_ends_eV": {"r²SCAN": [1.65, 1.04]}, "top_over_the_lowest_form_eV": {"r²SCAN": 1.65}}, {"hop": 2, "between_forms": ["D", "C"], "atoms_that_move_A": [["Ni", 2.93], ["Al", 2.5]], "Ni_at_the_top": {"height_A": 1.57, "neighbours_A": {"Al": [2.43, 2.43, 2.64, 2.85, 3.09], "Sc": [2.77, 2.77]}, "next_atom_beyond_those_A": 3.46, "Voronoi_volume_A3": 18.7, "moment_muB": 0.0}, "top_over_its_two_ends_eV": {"r²SCAN": [0.79, 2.04]}, "top_over_the_lowest_form_eV": {"r²SCAN": 3.01}}], "lowest_route_along_[001]": {"hops_in_a_repeat": 6, "repeat_A": {"[001]": 4.09, "[1-30]": 0.0}, "highest_hop": 1, "migration_barrier_eV": {"r²SCAN": 1.65, "PBEsol": 1.53, "RPBE": 1.43}}, "lowest_route_along_[1-30]": {"hops_in_a_repeat": 32, "repeat_A": {"[001]": 4.09, "[1-30]": 12.92}, "highest_hop": 2, "migration_barrier_eV": {"r²SCAN": 3.01, "PBEsol": 2.83, "RPBE": 2.6}}}], "result": {"in the perfect crystal": {"migration_barrier_eV": {"r²SCAN": 1.24, "RPBE": 1.19}}, "along [001]": {"migration_barrier_eV": {"r²SCAN": 1.65, "PBEsol": 1.53, "RPBE": 1.43}}, "along [1-30]": {"migration_barrier_eV": {"r²SCAN": 3.01, "PBEsol": 2.83, "RPBE": 2.6}}, "segregation_energy_eV_negative_if_bound": {"r²SCAN": -2.25, "PBEsol": -2.14, "RPBE": -1.88}, "easiest_top_over_the_lowest_state_in_the_perfect_crystal_eV": {"r²SCAN": -0.6, "PBEsol": -0.61, "RPBE": -0.45}, "easiest_direction_less_the_perfect_crystal_eV": {"r²SCAN": 0.4, "RPBE": 0.24}, "with_the_segregation_energy_counted": {"about": "That difference plus the segregation energy is the change in the activation energy of the flux that this defect carries, while it's dilute and in equilibrium with the perfect crystal. A strongly bound one soon fills its sites, and then gains less. Another defect may carry more.", "easiest_direction_less_the_perfect_crystal_eV": {"r²SCAN": -1.84, "PBEsol": -2.06, "RPBE": -1.64}, "agreement": "The methods agree on the sign. In r²SCAN, PBEsol and RPBE that flux has a lower activation energy along the boundary. They span 0.42 eV, or 20% of the largest."}, "log10_rates": {"about": "The common logarithm of (kT/h) exp(−E/kT), per second, with that migration barrier as E. The prefactor is assumed, and entropies and correlation are left out, so it may be off by a few powers of ten. It's for a defect that is already there.", "at_100_C": {"easiest direction": {"r²SCAN": -9.4, "PBEsol": -7.8, "RPBE": -6.4, "spread": 3.0}, "perfect crystal": {"r²SCAN": -3.9, "PBEsol": -6.7, "RPBE": -3.2, "spread": 3.5}}, "at_400_C": {"easiest direction": {"r²SCAN": 0.8, "PBEsol": 1.7, "RPBE": 2.4, "spread": 1.6}, "perfect crystal": {"r²SCAN": 3.9, "PBEsol": 2.3, "RPBE": 4.2, "spread": 1.9}}}}, "structures": {"of": "Ni in place of Al, with one Al vacancy, at the boundary, relaxed in r²SCAN", "cell_A": [[8.1732, 0.0, 0.0], [4.0866, 12.923, 0.0], [0.0, 0.0, 29.1493]], "boundary_at_z_A": 14.57, "symbols": "Sc Sc Sc Sc Sc Sc Al Al Al Al Al Al Al Al Al Al Al Al Al Al Al Al Al Al Sc Sc Sc Sc Sc Sc Sc Sc Sc Sc Sc Sc Sc Sc Sc Sc Sc Sc Sc Sc Sc Sc Sc Sc Sc Sc Sc Sc Sc Sc Sc Sc Sc Sc Sc Sc Sc Sc Al Al Al Al Al Al Al Al Al Al Al Al Al Al Al Al Al Al Al Al Al Al Al Al Al Al Al Al Al Al Al Al Al Al Al Al Al Al Al Al Al Al Al Al Al Al Al Al Al Al Al Al Al Al Al Al Al Al Al Al Al Al Al Al Al Al Al Al Al Al Al Al Al Al Al Al Al Al Al Al Al Al Al Al Al Al Al Al Al Al Al Al Al Al Al Al Al Al Al Al Al Al Al Al Al Al Al Al Al Al Al Al Ni", "lowest_form_A": [[3.06, 11.27, 1.95], [1.02, 10.69, 28.38], [1.02, 3.98, 28.72], [7.15, 11.27, 1.95], [5.11, 10.69, 28.38], [5.11, 3.98, 28.72], [3.06, 8.68, 0.65], [3.06, 2.18, 0.86], [1.02, 6.67, 1.2], [1.02, 0.28, 1.24], [3.06, 4.71, 1.86], [3.06, 8.88, 27.26], [3.06, 2.26, 27.37], [3.06, 12.73, 28.6], [3.06, 6.12, 28.77], [7.15, 8.68, 0.65], [7.15, 2.18, 0.86], [5.11, 6.67, 1.2], [5.11, 0.28, 1.24], [7.15, 4.71, 1.86], [7.15, 8.88, 27.26], [7.15, 2.26, 27.37], [7.15, 12.73, 28.6], [7.15, 6.12, 28.77], [3.06, 7.35, 3.23], [3.07, 3.5, 4.55], [3.06, 12.52, 5.81], [3.06, 8.63, 7.13], [3.06, 4.76, 8.45], [3.06, 0.85, 9.72], [3.05, 9.92, 10.96], [3.07, 5.99, 12.42], [3.06, 2.17, 13.84], [3.04, 8.98, 14.15], [1.02, 1.67, 16.49], [1.02, 5.63, 17.76], [1.02, 9.46, 19.08], [1.02, 0.41, 20.33], [1.02, 4.3, 21.65], [1.02, 8.16, 22.98], [1.02, 12.05, 24.23], [1.02, 2.98, 25.47], [1.02, 6.9, 26.94], [7.15, 7.35, 3.23], [7.15, 3.5, 4.56], [7.15, 12.52, 5.81], [7.15, 8.63, 7.13], [7.15, 4.76, 8.45], [7.15, 0.85, 9.72], [7.16, 9.92, 10.96], [7.14, 5.99, 12.42], [7.16, 2.17, 13.84], [7.18, 8.98, 14.15], [5.11, 1.7, 16.5], [5.11, 5.64, 17.76], [5.11, 9.46, 19.07], [5.11, 0.41, 20.34], [5.11, 4.3, 21.65], [5.11, 8.16, 22.97], [5.11, 12.05, 24.23], [5.11, 2.98, 25.47], [5.11, 6.9, 26.93], [1.02, 9.31, 2.44], [1.02, 2.92, 2.51], [3.06, 0.91, 3.27], [1.02, 11.9, 3.86], [1.02, 5.42, 3.87], [3.06, 9.94, 4.5], [1.02, 8.0, 5.16], [1.02, 1.55, 5.18], [3.06, 6.06, 5.83], [1.02, 10.58, 6.46], [1.02, 4.12, 6.5], [3.07, 2.17, 7.14], [1.02, 0.24, 7.77], [1.02, 6.69, 7.77], [3.06, 11.21, 8.4], [1.02, 9.26, 9.08], [1.02, 2.81, 9.1], [3.06, 7.33, 9.78], [1.02, 11.86, 10.37], [1.02, 5.43, 10.4], [3.06, 3.39, 11.05], [1.02, 1.44, 11.72], [1.02, 8.04, 11.81], [3.06, 12.41, 12.38], [1.02, 3.98, 12.7], [1.02, 10.64, 12.96], [1.02, 0.04, 14.15], [1.02, 6.83, 14.23], [1.02, 4.28, 15.22], [3.07, 6.31, 15.78], [3.03, 12.57, 15.82], [1.02, 8.38, 16.37], [3.06, 3.65, 16.99], [3.06, 10.11, 17.01], [1.02, 12.03, 17.79], [3.06, 1.05, 18.39], [3.06, 7.58, 18.34], [1.02, 3.02, 19.03], [3.06, 4.96, 19.69], [3.07, 11.39, 19.68], [1.02, 6.89, 20.36], [3.06, 2.36, 20.98], [3.06, 8.81, 21.01], [1.02, 10.75, 21.66], [3.06, 12.68, 22.28], [3.06, 6.23, 22.29], [1.02, 1.7, 22.92], [3.06, 3.65, 23.6], [3.06, 10.1, 23.62], [1.02, 5.58, 24.3], [3.07, 1.04, 24.86], [3.07, 7.47, 24.93], [1.02, 9.5, 25.58], [3.06, 11.41, 26.22], [3.06, 4.87, 26.33], [1.02, 0.45, 26.89], [5.11, 9.31, 2.44], [5.11, 2.92, 2.51], [7.15, 0.91, 3.27], [5.11, 11.9, 3.86], [5.11, 5.42, 3.86], [7.15, 9.94, 4.5], [5.11, 8.0, 5.16], [5.11, 1.55, 5.18], [7.15, 6.06, 5.83], [5.11, 10.57, 6.46], [5.11, 4.13, 6.5], [7.15, 2.17, 7.14], [5.11, 0.24, 7.77], [5.11, 6.69, 7.77], [7.15, 11.21, 8.4], [5.11, 9.26, 9.08], [5.11, 2.81, 9.11], [7.15, 7.33, 9.78], [5.11, 11.85, 10.37], [5.11, 5.43, 10.4], [7.15, 3.39, 11.05], [5.11, 1.45, 11.71], [5.11, 8.04, 11.79], [7.15, 12.41, 12.38], [5.11, 3.97, 12.7], [5.11, 10.61, 12.87], [5.11, 0.08, 14.14], [5.11, 6.88, 14.23], [5.11, 4.3, 15.21], [5.11, 8.4, 16.37], [7.15, 6.31, 15.78], [7.19, 12.57, 15.82], [7.15, 3.65, 16.99], [7.16, 10.11, 17.0], [5.11, 11.97, 17.66], [7.15, 1.05, 18.39], [7.15, 7.58, 18.34], [5.11, 3.02, 19.03], [7.15, 4.96, 19.69], [7.14, 11.39, 19.68], [5.11, 6.89, 20.35], [7.15, 2.36, 20.98], [7.16, 8.81, 21.01], [5.11, 10.75, 21.65], [7.15, 12.68, 22.28], [7.15, 6.23, 22.29], [5.11, 1.7, 22.92], [7.15, 3.65, 23.6], [7.15, 10.1, 23.62], [5.11, 5.58, 24.3], [7.15, 1.04, 24.86], [7.15, 7.48, 24.93], [5.11, 9.49, 25.58], [7.15, 11.41, 26.22], [7.15, 4.87, 26.33], [5.11, 0.45, 26.89], [1.02, 10.86, 15.66]], "top_of_the_easiest_route_A": [[3.06, 11.27, 1.95], [1.02, 10.69, 28.38], [1.02, 3.98, 28.72], [7.15, 11.27, 1.95], [5.11, 10.69, 28.38], [5.11, 3.98, 28.72], [3.06, 8.68, 0.65], [3.06, 2.18, 0.86], [1.02, 6.67, 1.2], [1.02, 0.28, 1.24], [3.06, 4.71, 1.86], [3.06, 8.88, 27.26], [3.06, 2.26, 27.37], [3.06, 12.73, 28.6], [3.06, 6.12, 28.77], [7.15, 8.68, 0.65], [7.15, 2.18, 0.86], [5.11, 6.67, 1.2], [5.11, 0.28, 1.24], [7.15, 4.71, 1.86], [7.15, 8.88, 27.26], [7.15, 2.26, 27.37], [7.15, 12.73, 28.6], [7.15, 6.12, 28.77], [3.06, 7.34, 3.22], [3.07, 3.49, 4.55], [3.06, 12.51, 5.81], [3.07, 8.62, 7.12], [3.07, 4.73, 8.44], [3.06, 0.83, 9.73], [3.06, 9.89, 10.93], [3.07, 5.96, 12.41], [3.08, 2.17, 13.84], [3.11, 8.79, 14.05], [1.04, 1.75, 16.52], [1.03, 5.65, 17.76], [1.02, 9.48, 19.07], [1.02, 0.44, 20.35], [1.02, 4.32, 21.66], [1.02, 8.18, 22.97], [1.02, 12.06, 24.23], [1.02, 2.99, 25.48], [1.02, 6.91, 26.94], [7.15, 7.34, 3.22], [7.15, 3.49, 4.55], [7.15, 12.51, 5.81], [7.15, 8.62, 7.12], [7.15, 4.73, 8.44], [7.15, 0.83, 9.74], [7.15, 9.9, 10.94], [7.16, 5.96, 12.41], [7.15, 2.19, 13.84], [7.16, 8.96, 14.13], [5.08, 1.74, 16.53], [5.11, 5.64, 17.77], [5.1, 9.48, 19.06], [5.11, 0.43, 20.33], [5.11, 4.32, 21.66], [5.11, 8.18, 22.97], [5.11, 12.06, 24.23], [5.11, 2.99, 25.48], [5.11, 6.91, 26.94], [1.02, 9.3, 2.44], [1.02, 2.91, 2.51], [3.06, 0.91, 3.27], [1.02, 11.89, 3.86], [1.02, 5.41, 3.86], [3.06, 9.93, 4.5], [1.02, 7.99, 5.16], [1.02, 1.54, 5.18], [3.06, 6.05, 5.83], [1.02, 10.56, 6.46], [1.02, 4.11, 6.49], [3.06, 2.16, 7.14], [1.02, 0.22, 7.77], [1.02, 6.67, 7.76], [3.06, 11.2, 8.4], [1.02, 9.24, 9.06], [1.02, 2.78, 9.11], [3.07, 7.3, 9.76], [1.02, 11.84, 10.37], [1.02, 5.4, 10.39], [3.07, 3.36, 11.05], [1.02, 1.42, 11.74], [1.01, 7.98, 11.76], [3.05, 12.35, 12.48], [1.03, 3.96, 12.7], [0.98, 10.56, 12.81], [1.02, 0.09, 14.16], [1.01, 6.83, 14.24], [1.02, 4.3, 15.22], [3.08, 6.29, 15.77], [3.11, 12.82, 15.93], [1.04, 8.49, 16.33], [3.07, 3.69, 17.01], [3.1, 10.17, 16.91], [1.01, 11.98, 17.64], [3.06, 1.07, 18.42], [3.06, 7.62, 18.3], [1.02, 3.04, 19.05], [3.06, 4.99, 19.7], [3.06, 11.42, 19.65], [1.02, 6.91, 20.35], [3.06, 2.38, 20.99], [3.07, 8.84, 20.99], [1.02, 10.77, 21.64], [3.06, 12.69, 22.28], [3.07, 6.25, 22.3], [1.02, 1.72, 22.93], [3.07, 3.67, 23.6], [3.06, 10.11, 23.61], [1.02, 5.6, 24.3], [3.07, 1.05, 24.86], [3.07, 7.49, 24.92], [1.02, 9.5, 25.58], [3.06, 11.41, 26.22], [3.06, 4.88, 26.33], [1.02, 0.45, 26.89], [5.11, 9.3, 2.44], [5.11, 2.91, 2.51], [7.15, 0.91, 3.27], [5.11, 11.89, 3.86], [5.11, 5.41, 3.86], [7.15, 9.93, 4.5], [5.11, 7.99, 5.16], [5.11, 1.54, 5.18], [7.15, 6.05, 5.83], [5.11, 10.56, 6.45], [5.11, 4.11, 6.49], [7.15, 2.16, 7.14], [5.11, 0.23, 7.77], [5.11, 6.67, 7.76], [7.15, 11.2, 8.4], [5.11, 9.23, 9.07], [5.11, 2.78, 9.11], [7.15, 7.3, 9.77], [5.1, 11.83, 10.39], [5.11, 5.41, 10.39], [7.15, 3.37, 11.05], [5.11, 1.41, 11.74], [5.11, 8.0, 11.78], [7.13, 12.39, 12.41], [5.11, 3.97, 12.7], [5.08, 10.6, 12.91], [5.08, 0.07, 14.19], [5.14, 6.81, 14.22], [5.12, 4.28, 15.22], [5.13, 8.36, 16.38], [7.16, 6.31, 15.81], [7.12, 12.65, 15.88], [7.15, 3.68, 17.01], [7.13, 10.14, 16.99], [5.11, 12.03, 17.71], [7.15, 1.09, 18.43], [7.16, 7.6, 18.36], [5.11, 3.04, 19.05], [7.15, 4.98, 19.7], [7.15, 11.41, 19.67], [5.11, 6.91, 20.35], [7.15, 2.38, 21.0], [7.15, 8.83, 21.0], [5.11, 10.77, 21.64], [7.15, 12.69, 22.28], [7.15, 6.25, 22.29], [5.11, 1.72, 22.92], [7.15, 3.67, 23.6], [7.15, 10.11, 23.62], [5.11, 5.6, 24.3], [7.15, 1.05, 24.86], [7.15, 7.49, 24.92], [5.11, 9.5, 25.58], [7.15, 11.41, 26.22], [7.15, 4.88, 26.33], [5.11, 0.45, 26.89], [2.3, 11.0, 14.7]]}, "run_times": ["search for forms and paths on the learned potential PET-MAD (175 atoms): 7,299 s on 16 vCPUs (AMD EPYC).", "r²SCAN relaxations of forms, paths and saddles in the DFT code, 22 runs (175 atoms): 12 to 117 s each on one H100.", "force constants on the learned potential PET-MAD, from which DFT's optimiser starts, 19 runs (175 atoms): 73 to 240 s each on 8 vCPUs (AMD EPYC, Intel Xeon).", "search for forms and paths on the learned potential PET-MAD, 15 runs (107 to 175 atoms): 2 to 351 s each on 8 vCPUs (AMD EPYC, Intel Xeon).", "r²SCAN single point, with a search for lower electronic states, in the DFT code, 14 runs (107 to 176 atoms): 20 to 47 s each on one H100.", "PBEsol stresses of the perfect crystal, for its lattice, in the DFT code (4 atoms): 5 s on 16 vCPUs (AMD EPYC).", "PBEsol single point, with a search for lower electronic states, in the DFT code, 7 runs (107 to 176 atoms): 15 to 35 s each on one H100.", "RPBE stresses of the perfect crystal, for its lattice, in the DFT code (4 atoms): 5 s on 16 vCPUs (AMD EPYC).", "RPBE single point, with a search for lower electronic states, in the DFT code, 7 runs (107 to 176 atoms): 15 to 26 s each on one H100.", "r²SCAN relaxations of forms, paths and saddles in the DFT code, 17 runs (107 atoms): 164 to 1,366 s each on 8 vCPUs (AMD EPYC 9755).", "r²SCAN single point, with a search for lower electronic states, in the DFT code (108 atoms): 265 s on 8 vCPUs (AMD EPYC).", "PBEsol single point, with a search for lower electronic states, in the DFT code (108 atoms): 115 s on 8 vCPUs (AMD EPYC).", "RPBE single point, with a search for lower electronic states, in the DFT code (108 atoms): 105 s on 8 vCPUs (AMD EPYC)."]}